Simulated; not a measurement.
{"formula": "Mn4CuGaC2", "space_group": "P-6m2", "property": "plasma frequency and Fermi velocity", "method": {"name": "r²SCAN", "program": "The DFT code and BoltzTraP2 26.3.1", "known_error": "In our tests on 28 metals, its plasma frequencies missed the measured ones by 13% in the median and were mostly too high, most of all in the magnets Fe and FeSn, at 1.7 and 2.6 times the measured."}, "notes": ["BoltzTraP2 interpolated the bands from 306 irreducible k-points. The sums over the Fermi surface are at 300 K, without spin–orbit coupling. The plasma frequency is Drude's, unscreened. All electrons are taken to have one mean free path λ, which isn't calculated. Correlations that make electrons heavier are left out.", "These are the figures of the magnetic order that is given, and can change much with that order.", "The remaining notes are on the crystal's structure and ground state.", "r²SCAN can give a metal moments that are too large, or that the real one lacks, and can choose the wrong order."], "structure": {"cell": {"a": 2.863, "c": 12.549}, "sites": [["Mn", "2g", 0, 0, 0.3352], ["Mn", "2h", "1/3", "2/3", 0.1621], ["Cu", "1a", 0, 0, 0], ["Ga", "1d", "1/3", "2/3", 0.5], ["C", "2i", "2/3", "1/3", 0.2491]], "relaxed_in": "r²SCAN", "starting_structure": "a calculated one from the Open Quantum Materials Database"}, "values": {"plasma_frequency_eV": 1.73, "rms_fermi_velocity_1e5_m_per_s": 2.41, "resistivity_times_mean_free_path_1e-16_ohm_m2": 42.4, "lowest_plasma_frequency_eV": 1.2, "highest_plasma_frequency_eV": 1.94, "resistivity_times_mean_free_path_along_best_axis_1e-16_ohm_m2": 32.3, "resistivity_times_mean_free_path_along_worst_axis_1e-16_ohm_m2": 113}, "ground_state": {"method": "r²SCAN", "program": "dft", "energy_above_hull_meV_per_atom": 58, "magnetic_order": "antiferromagnetic"}, "notes_on_the_results": {"notes": ["The plasma frequency is 1.94 eV in the ab plane and 1.20 along c, with a root mean square of 1.73. On their own k-mesh, these sums have 0.22 states per eV and atom at the Fermi level.", "The resistivity times λ is 32.3 × 10⁻¹⁶ Ω m² in the ab plane and 113 along c, with a harmonic mean of 42.4."]}, "run_times": {"this_property": ["r²SCAN single point with band energies, 5 runs (16 atoms, 578 k-points, spin-polarised): from 24 s (bands at 112 k-points) to 74 s (bands at 320 k-points) on 16 vCPUs (AMD EPYC), summing to 4.5 min.", "BoltzTraP2, band interpolation and Boltzmann transport, 3 runs (16 atoms, 14 bands): from 5 s (60 irreducible k-points) to 7 s (306 irreducible k-points) on 4 vCPUs (AMD EPYC), summing to 18 s.", "Together these used 72 vCPU-minutes."]}}